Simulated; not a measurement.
{"formula": "SrPb2NpO6", "space_group": "R3", "property": "relaxed structure and formation energy", "method": {"name": "r²SCAN+U (U = 1 eV on Np)", "program": "dft", "known_error": "On 18 oxides and halides of Np and Pu in our tests, each left out of the fit of its elements' energies, it missed measured formation enthalpies by 0.04 eV per atom on average, but, partly against estimated enthalpies, it put some halides 0.05 to 0.27 too low."}, "notes": ["A learned potential took the relaxation's first steps, and DFT finished it. No distortion of lower symmetry was looked for, except any that an order of spins or orbitals brings, so the crystal may be unstable against one.", "The values with spin–orbit coupling rest on a further run, with no atom moved and the spins started along c. All the others leave it out. Without spin–orbit coupling, the formation energy of a compound of Pb or Bi is probably too low.", "The hull is built from a list of measured and predicted phases of these elements, in the same method. Most of those were relaxed by a learned potential and then loosely by DFT, which in a few left the potential's cell as it was.", "The energies of the metals with a U, and of O₂, F₂ and Cl₂, each have a shift that is fitted to measured formation enthalpies.", "A label such as Pb1 counts that element's sites, in the structure's order.", "The formation energy is relative to fcc Sr (ferromagnetic in r²SCAN, unlike the real metal; the moments lower that metal by about 8 meV per Sr atom), fcc Pb, Np's fitted energy and O₂'s fitted energy.", "Our list of phases has no other structure of this formula, so none was compared.", "The moments on neptunium are the spins alone, without the orbital moment, which opposes the spin and is usually as large or larger. The real moments on neptunium, and their order, may be quite different, or they may vanish.", "Neptunium has no stable isotope, so this crystal is radioactive.", "The formation energy isn't corrected for spin–orbit coupling.", "In our tests on NpO₂ and PuO₂, the gap in r²SCAN+U was 0.9 to 1.4 eV too narrow (against the measured gaps in McCleskey et al., J. Appl. Phys. 113, 013515, 2013).", "With spin–orbit coupling a gap in r²SCAN+U is usually too narrow, so it needn't be nearer the real one than the gap without.", "r²SCAN+U can choose the wrong magnetic order, or give one to a crystal that really has none."], "caution": "Some of these results are doubtful; see the notes after them.", "values": {"formation_energy_eV_per_atom": -2.375, "energy_above_hull_meV_per_atom": 84, "band_gap_eV": 2.58, "gap_is_direct": false, "least_direct_gap_eV": 2.62, "density_g_per_cm3": 8.3, "volume_Å3_per_atom": 16.71, "magnetic_order": "ferromagnetic", "kind_of_order_is_decided_in_this_method": false, "net_moment_μB_per_formula_unit": 1.0, "band_gap_with_spin_orbit_eV": 2.25, "dimensions_of_bonding": 3, "is_polar": true, "nearest_neighbours_Å": {"Np–O": 2.07, "Sr–O": 2.43, "Pb–O": 2.53}, "neighbours": {"Sr": "6 O (3 at 2.43 and 3 at 2.55 Å) [SrO₆ octahedron, angles 83 to 102°]", "Pb1": "6 O (3 at 2.53 and 3 at 2.62 Å)", "Pb2": "6 O (3 at 2.58 and 3 at 2.60 Å)", "Np": "6 O (3 at 2.07 and 3 at 2.09 Å) [NpO₆ octahedron, angles 84 to 97°]", "O1": "1 Np at 2.07 Å, 1 Sr at 2.43 Å and 2 Pb at 2.53 and 2.60 Å", "O2": "1 Np at 2.09 Å, 1 Sr at 2.55 Å and 2 Pb at 2.58 and 2.62 Å"}, "shortest_distances_of_other_pairs_Å": {"Pb–Np": 3.36, "Sr–Pb": 3.41}, "lowest_mixture_of_other_formulas": [{"formula": "SrNpO4", "space_group": "Pbcm", "share_of_atoms": 0.6, "formation_energy_eV_per_atom": -3.217, "structure_is_by_analogy": true}, {"formula": "PbO", "space_group": "P4/nmm", "share_of_atoms": 0.4, "formation_energy_eV_per_atom": -1.322, "structure_is_from": "the Materials Project"}], "energy_above_that_mixture_meV_per_atom": 84}, "structure": {"cell": {"a": 6.158, "c": 15.259}, "sites": [["Sr", "3a", 0, 0, 0], ["Pb", "3a", 0, 0, 0.2238], ["Pb", "3a", 0, 0, 0.7303], ["Np", "3a", 0, 0, 0.5101], ["O", "9b", 0.0342, 0.758, 0.5961], ["O", "9b", 0.0777, 0.3468, 0.108]], "relaxed_in": "r²SCAN+U (U = 1 eV on Np)", "before_relaxation": {"source": "a calculated one from the Alexandria database", "space_group": "R3", "cell": {"a": 6.191, "c": 15.575}, "sites": [["Sr", "3a", 0, 0, 0], ["Pb", "3a", 0, 0, 0.2211], ["Pb", "3a", 0, 0, 0.7288], ["Np", "3a", 0, 0, 0.5105], ["O", "9b", 0.0336, 0.756, 0.5948], ["O", "9b", 0.0763, 0.3492, 0.1083]]}}, "notes_on_the_results": {"notes": ["The lowest orders that were compared lie within 1 meV per magnetic atom of each other, so in this method the crystal would order only below about 10 K, if at all, unless other pairs of spins couple more strongly.", "Through its 6 O, Sr shares a face with 1 Pb, edges with 3 Pb, and corners with 3 Pb and 6 Np. Through its 6 O, Pb1 shares a face with 1 Sr, edges with 3 Np, and corners with 3 Sr and 6 Pb (Pb–O–Pb 112 to 119°). Through its 6 O, Pb2 shares a face with 1 Np, edges with 3 Sr, and corners with 6 Pb (Pb–O–Pb 112 to 119°) and 3 Np. Through its 6 O, Np shares a face with 1 Pb, edges with 3 Pb, and corners with 6 Sr and 3 Pb.", "The magnetic order is undecided, since the lowest states are too close to rank with confidence.", "Occupations of the f shells' natural orbitals, out of 1 for each spin, with U = 1 eV on Np: Np, majority 0.99, 0.37 × 2, 0.36, 0.14, 0.13 × 2 and minority 0.26 × 3, 0.13, 0.12 × 2, 0.01. These 5f orbitals are found without spin–orbit coupling, which would mix them, so the real states are combinations of them.", "The electrons with a U may settle in several states, and this is the lowest that a search found in this cell.", "The band gap is indirect, from the zone-boundary point k = (0, 0.5, 1) to a point near k = (0.57, −0.19, 0.62). Both edges of the gap belong to the majority spin. The least direct gap within one spin lies at the zone-boundary point k = (0, 0.5, 1). Here k is in the reciprocal axes of the conventional cell."]}, "run_times": {"relaxation_and_ground_state": ["The learned potential PET-OMat, first guess at the structure, which DFT may not use (10 atoms): 7 s on 4 vCPUs (Intel Xeon).", "r²SCAN+U single point, 9 runs: from 8 s (10 atoms, 50 k-points, light settings) to 84 s (10 atoms, 6×6×6 k-mesh, spin-polarised) on 4 vCPUs (Intel Xeon), summing to 4.8 min.", "r²SCAN+U single point, 4 runs (spin-polarised): from 24 s (10 atoms, 4×4×4 k-mesh) to 4.0 min (20 atoms, 108 k-points) on 16 vCPUs (Intel Xeon), summing to 5.3 min.", "r²SCAN+U search for the lowest filling of the orbitals, 2 runs (10 atoms, 16 k-points, spin-polarised, light settings): 11 to 89 s each on 4 vCPUs (Intel Xeon).", "r²SCAN+U relaxation (10 atoms, 4×4×4 k-mesh, spin-polarised, 7 steps): 65 s on 16 vCPUs (Intel Xeon).", "r²SCAN+U single point with band energies, 2 runs (10 atoms, 6×6×6 k-mesh, spin-polarised): 23 s (bands at 38 k-points) and 27 s (bands at 81 k-points) on 16 vCPUs (Intel Xeon).", "r²SCAN+U single point with band energies (10 atoms, 50 k-points, bands at 14 k-points, spin-polarised): 42 s on 4 vCPUs (Intel Xeon).", "r²SCAN+U+SOC single point with band energies, 2 runs (10 atoms, 50 k-points): 58 s (bands at 14 k-points) and 6.2 min (with a search for the band edges over many further k-points) on 16 vCPUs (Intel Xeon).", "Together these used 4.3 vCPU-hours."]}}